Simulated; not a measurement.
{"formula": "InI", "space_group": "Cmcm", "property": "a calculation that gave no result", "of": "the electronic and static permittivities, Born charges and optical vibrations at Γ", "method": {"name": "the dielectric response, starting from the crystal as relaxed in HSE06+D3", "program": "our DFT code", "in_general": "Perturbation theory gives the electronic permittivity and Born charges, without dispersion corrections. Where it can't take the ground state's functional, the crystal is relaxed in another. Harmonic vibrations give the ions' part. Against measurements, r²SCAN's electronic permittivity was typically 5% off (HSE06's 2%), at worst 31% high or 66% low, and the top frequency 3%. Across 120 crystals, r²SCAN's static permittivity was typically 4% off below 20, and 21% above. Our DFT code gives the electrons' response and force constants. A repeat uses VASP. Our own scripts take slopes where VASP gives only forces or Berry phases, impose symmetry and sum rules, find the modes, and apply Gonze and Lee's formulas."}, "notes": ["Its times may leave out other runs that it had begun."], "structure": {"cell": {"a": 4.734, "b": 12.451, "c": 4.683}, "sites": [["In", "4c", 0, 0.0978, 0.25], ["I", "4c", 0, 0.3538, 0.25]], "relaxed_in": "HSE06+D3", "starting_structure": "a measured one from the Crystallography Open Database"}, "notes_on_the_results": {"notes": ["It was stopped before it finished."]}, "run_times": {"this_calculation": ["Our DFT code, HSE06+D3 DFPT Γ-point phonons with their ground state (4 atoms, 192 k-points): 9.7 min on 16 vCPUs (Intel Xeon).", "Our DFT code, HSE06 single point (4 atoms, 75 k-points): 56 s on 16 vCPUs (Intel Xeon).", "Our DFT code, HSE06 DFPT permittivity and Born charges with their ground state (4 atoms, 75 k-points): 20 min on 16 vCPUs (Intel Xeon).", "Our DFT code, HSE06 DFPT permittivity and Born charges with their ground state, unfinished (4 atoms, 256 k-points): 5.0 h on 16 vCPUs (Intel Xeon).", "Together these used 88 vCPU-hours."]}}